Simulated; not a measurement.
{"formula": "PtSnO4", "space_group": "I4_1md", "property": "electronic permittivity and Born charges", "method": {"name": "HSE06 perturbation theory, with the ions held, on the structure from r²SCAN", "program": "dft", "known_error": "In our tests of HSE06 on 19 crystals without moments, the electronic permittivity was typically 2% from the measured one, and at worst 35% too low."}, "notes": ["The indices and the reflectance, at normal incidence, hold well below the gap and above the vibrations, and the polarisability is by Clausius and Mossotti's relation. A single permittivity is a mean over directions, and the single index and the reflectance follow from the mean electronic permittivity. The principal indices are listed lowest first, and the birefringence is their spread.", "Tensors have x along a and y in the plane of a and b, and a Born tensor is that of the atom at its site's listed position, with a row for each direction of the field. An element's sites are numbered in the structure's order.", "The structure's stability wasn't tested in HSE06.", "The values leave out spin–orbit coupling.", "The remaining notes are on the crystal's structure and ground state.", "In our tests on compounds of Rh, Ir, Pd, Pt or Au with oxygen or a halogen, the gap in r²SCAN was typically 30 to 50% narrower than HSE06's, which may itself be too wide."], "caution": "Some of these results are doubtful; see the notes after them.", "values": {"electronic_permittivity": 5.62, "refractive_index": 2.37, "principal_refractive_indices": [2.324, 2.324, 2.46], "birefringence": 0.135, "reflectance_below_the_gap": 0.165, "electronic_polarisability_Å3_per_formula_unit": 9.98, "electronic_permittivity_tensor": [[5.4, 0, 0], [0, 5.4, 0], [0, 0, 6.05]], "born_charges_e": [{"site": "Pt", "mean": 3.05, "tensor": [[2.31, 0, 0], [0, 4.0, 0], [0, 0, 2.83]]}, {"site": "Sn", "mean": 4.66, "tensor": [[3.42, 0, 0], [0, 5.27, 0], [0, 0, 5.29]]}, {"site": "O1", "mean": -1.89, "tensor": [[-0.85, 0, 0], [0, -3.11, -0.3], [0, -0.33, -1.72]]}, {"site": "O2", "mean": -1.96, "tensor": [[-0.99, 0, 0], [0, -2.56, 0.66], [0, 0.65, -2.34]]}]}, "structure": {"cell": {"a": 6.564, "c": 6.4}, "sites": [["Pt", "4a", 0, 0, 0], ["Sn", "4a", 0, 0, 0.4945], ["O", "8b", 0, 0.3073, 0.0001], ["O", "8b", 0, 0.309, 0.4929]], "relaxed_in": "r²SCAN", "starting_structure": "a calculated one, made by putting other elements into a structure from the Materials Project or the Crystallography Open Database and relaxing it with the learned potential PET-OMat"}, "ground_state": {"method": "r²SCAN", "program": "dft", "energy_above_hull_meV_per_atom": 18, "magnetic_order": "none"}, "notes_on_the_results": {"notes": ["Where the gap without exact exchange is narrow or closed, as it is here, HSE06's electronic permittivity can be far off."]}, "run_times": {"this_property": ["HSE06 single point (12 atoms, 4×4×4 k-mesh): 19 s on 16 vCPUs (AMD EPYC).", "HSE06 DFPT permittivity and Born charges with their ground state (12 atoms, 4×4×4 k-mesh, further k-points of its own for the field's response): 63 s on 16 vCPUs (AMD EPYC).", "Together these used 22 vCPU-minutes."]}}